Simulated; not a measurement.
{"material": "Zr₃Ir on AlGaN₂(000-1)", "family": "contacts to nitride semiconductors", "design": {"semiconductor": "AlGaN2", "face": "(000-1)", "contact": "Zr3Ir"}, "name": "Zr₃Ir on AlGaN₂(000-1)", "semiconductor": "AlGaN2", "semiconductor_face": "(000-1)", "contact": "Zr3Ir", "contact_structure": "relaxed from COD 2020030", "contact_space_group": "I-42m", "spin": "none, so any magnetic order is left out", "terminating_element": null, "segregated_element": null, "method": "Periodic cells of alternating semiconductor and contact, each with two interfaces and its own orientation of the contact, which takes the strain. The learned potential PET-MAD chose each cell's endings and arrangement. Our DFT code then relaxed all but the semiconductor's middle in r²SCAN (PAW, 480 eV). A barrier joins r²SCAN's Fermi level to the bulk's HSE06 band edges through the electrostatic potential in that middle, with spin–orbit coupling in the valence edge. It is the named face's, and the interface energy is the mean of that face's and the opposite one's. The interface energy is against the bulk semiconductor and the strained contact, whose strain energy is the learned potential's, at the chemical potentials given, which are in the middle of any range that is left free, and against the pure element for any added atoms. That with no reservoir has each cell at the potentials that favour it least, of those that the two crystals allow with the difference between the two mixed elements held as given. A relaxation has settled once its forces are under 0.12 eV/Å and the next step promises under 0.03 eV, or once they are under 0.35 eV/Å and two steps have gained under 0.03 eV.", "check_against_measurements": {"summary": "This method failed its comparison with measurements on such contacts. Against published electron barriers of 13 contacts on GaN and AlN, it was 1.16 eV off (root mean square), though studies of n-type and p-type layers differ by more than that among themselves. Within one study, the difference between two contacts was 1.00 eV off, which is worse than the 0.42 eV of predicting none. AlGaN₂, BN, most compounds and interface energies are unchecked. That comparison came before the search was made to favour stoichiometric faces, and a rerun of most of its cases was still worse than predicting none. The calculated gaps of GaN and AlN are 3.15 and 5.61 eV, against a measured 3.43 (Liu et al., MRS Proceedings) and 6.02 (Physical Review B 82, 075208, 2010). So these values are this method's, and aren't known to be a real contact's.", "properties": {}}, "notes": ["across this face the ordered alloy is a stack of pure planes, and each face is tried with only three of its four endings, so which parent compound's layer the contact meets, and a surplus of up to a plane, needn't be a preference", "on this polar face the barrier is rough, as the potential's slope in the semiconductor's middle is followed in a straight line to the face", "every interface is clean and at 0 K; the search lets the outer 3 to 4 Å of each crystal mix, which for a reactive metal can take up most or all of the contact, as that may be only 11 Å thick", "the search is short and can miss the lowest arrangement, and the barriers have no image lowering or band bending", "the k-mesh is shifted to leave out the zone's centre, so states at a band's very edge aren't sampled; a negative barrier means that the Fermi level lies in the band, and its size is rough", "VASP supplied the band edges' small steps from the k-mesh to the true extrema, and the spin–orbit shift", "the two mixed elements' chemical potentials differ as the energies of formation of AlN and GaN do, or as nearly as the contact allows", "in choosing the cells, any more or less N than a stoichiometric face has was priced at whichever end of the semiconductor's range of chemical potentials favours it least", "AlGaN₂ is an ordered crystal, which stands for the alloy with equal parts", "the search could add or remove outer atoms, so the element that meets the contact needn't be the one that usually ends this face"], "caution": "Some of these results are doubtful; see the notes after them.", "electron_barrier_eV": 2.16, "hole_barrier_eV": 2.02, "hse06_band_gap_eV": 4.18, "interface_energy_J_per_m2": -0.75, "interface_energy_with_no_reservoir_J_per_m2": 0.25, "values_are": "means over the cells", "cells_without_a_result": 0, "barrier_standard_error_eV": 0.16, "barrier_standard_error_is": "from the 0.27 eV by which such a contact's cells usually scatter", "chemical_potentials_against_the_elements_eV": {"Al": -2.6, "Ga": -0.65, "N": -0.65, "Zr": -0.39, "Ir": -1.16}, "cells": [{"contact_face": "(110)", "contact_strains_percent": [3.3, -4.8], "area_angstrom2": 42.8, "formula": "Al19Ga20Ir8N45Zr29", "electron_barrier_eV": 2.32, "hole_barrier_eV": 1.86, "interface_energy_J_per_m2": -0.94, "rough_electron_barrier_at_the_opposite_face_eV": 1.39, "k_mesh": [6, 4, 1], "largest_force_eV_per_angstrom": 0.065, "relaxation_settled": true, "thickest_mixed_layer_angstrom": 1.7, "contact_atoms": 37, "contact_atoms_over_3.6_angstrom_from_the_semiconductors": 22, "structure_from_the_learned_potential": {"lattice_angstrom": [[4.718, 2.724, 0.0], [-6.291, 5.448, 0.0], [-0.758, -1.442, 38.93]], "species": ["Zr", "Zr", "Zr", "Ir", "Ir", "Zr", "Zr", "Zr", "Zr", "Zr", "N", "N", "N", "N", "N", "Zr", "Ga", "Ga", "N", "N", "N", "N", "N", "Ga", "Ga", "Ga", "Al", "Al", "Al", "Al", "Al", "N", "N", "N", "N", "N", "Ga", "Ga", "Ga", "Ga", "Ga", "N", "N", "N", "N", "N", "Al", "Al", "Al", "Al", "Al", "N", "N", "N", "N", "N", "Ga", "Ga", "Ga", "Ga", "Ga", "N", "N", "N", "N", "N", "Al", "Al", "Al", "Al", "Al", "N", "N", "N", "N", "N", "Ga", "Ga", "Ga", "Ga", "Ga", "N", "N", "N", "N", "N", "Al", "Al", "Al", "Al", "N", "N", "N", "N", "N", "Zr", "Zr", "Zr", "Zr", "Zr", "Ir", "Ir", "Zr", "Zr", "Zr", "Zr", "Zr", "Zr", "Ir", "Ir", "Zr", "Zr", "Zr", "Zr", "Zr", "Zr", "Ir", "Ir", "Zr", "Zr", "Zr"], "cartesian_positions_angstrom": [[0.491, 3.686, -14.307], [-4.609, 4.322, -14.537], [3.142, 2.113, -13.67], [-1.943, 5.129, -14.312], [0.649, 0.924, -13.335], [-2.091, 2.621, -12.982], [-3.49, 5.473, -11.311], [-0.494, 5.485, -11.848], [1.341, 2.892, -10.942], [-0.241, -0.021, -10.708], [-3.328, 3.318, -11.232], [-0.549, 3.38, -11.727], [-1.731, 6.028, -10.082], [2.95, 3.752, -9.771], [1.476, 0.947, -9.949], [-1.717, 3.079, -9.964], [3.145, 3.577, -7.83], [-4.734, 6.376, -7.996], [-3.156, 5.517, -7.281], [-1.541, 2.742, -7.334], [0.029, -0.067, -7.353], [1.571, 2.695, -7.229], [-0.054, 5.424, -7.265], [-1.576, 6.276, -8.095], [0.186, 3.682, -8.143], [-3.195, 3.667, -7.419], [-3.15, 5.51, -5.35], [-1.524, 2.71, -5.382], [-0.049, 5.417, -5.351], [0.018, -0.02, -5.409], [1.567, 2.72, -5.356], [-4.731, 6.354, -4.818], [-3.145, 3.634, -4.922], [-1.574, 6.361, -4.81], [3.162, 3.625, -4.852], [0.001, 3.628, -4.804], [-4.718, 6.356, -2.846], [-3.145, 3.632, -2.846], [-1.573, 6.356, -2.846], [3.145, 3.632, -2.846], [0.0, 3.632, -2.846], [-3.145, 5.448, -2.178], [-1.573, 2.724, -2.178], [0.0, 5.448, -2.178], [0.0, 0.0, -2.178], [1.573, 2.724, -2.178], [-3.145, 5.448, -0.286], [-1.573, 2.724, -0.286], [0.0, 5.448, -0.286], [0.0, 0.0, -0.286], [1.573, 2.724, -0.286], [-4.718, 6.356, 0.286], [-3.145, 3.632, 0.286], [-1.573, 6.356, 0.286], [3.145, 3.632, 0.286], [0.0, 3.632, 0.286], [-4.718, 6.356, 2.252], [-3.145, 3.632, 2.252], [-1.573, 6.356, 2.252], [3.145, 3.632, 2.252], [0.0, 3.632, 2.252], [-3.145, 5.448, 2.919], [-1.573, 2.724, 2.919], [0.0, 5.448, 2.919], [0.0, 0.0, 2.919], [1.573, 2.724, 2.919], [-3.144, 5.455, 4.811], [-1.576, 2.721, 4.806], [-0.004, 5.443, 4.808], [0.005, 0.004, 4.829], [1.579, 2.724, 4.808], [-4.703, 6.37, 5.387], [-3.149, 3.629, 5.396], [-1.567, 6.34, 5.374], [3.131, 3.644, 5.381], [-0.003, 3.624, 5.407], [-3.146, 3.632, 7.332], [-0.0, 3.621, 7.349], [3.188, 3.601, 7.344], [-1.567, 6.415, 7.336], [1.528, 0.896, 7.364], [-0.002, 0.003, 7.94], [-3.133, 5.451, 8.002], [-0.0, 5.438, 8.033], [-1.586, 2.718, 8.058], [1.58, 2.744, 8.06], [-3.109, 5.538, 9.812], [-0.005, 5.431, 9.865], [-1.649, 2.676, 9.892], [1.616, 2.774, 9.894], [-3.186, 3.672, 10.592], [-0.034, 3.596, 10.611], [1.79, 1.054, 10.71], [-1.537, 6.14, 10.729], [2.906, 3.795, 10.906], [-4.752, 4.635, 12.043], [0.016, 1.781, 12.104], [-3.005, 7.322, 12.111], [-1.562, 4.515, 12.22], [1.546, 4.527, 12.697], [-3.16, 4.558, 14.357], [3.909, 3.256, 14.395], [1.775, 1.526, 14.816], [-0.998, 6.307, 14.801], [-0.914, 3.137, 15.051], [1.515, 4.522, 16.404], [4.188, 2.86, 17.058], [-3.362, 4.961, 17.0], [-0.711, 5.862, 17.444], [1.565, 1.961, 17.54], [-0.809, 3.176, 18.301], [0.993, 5.852, 19.649], [-5.409, 5.928, 19.857], [2.416, 3.29, 19.843], [-2.348, 6.058, 19.628], [-0.835, 3.087, 21.409], [-0.76, 5.892, 21.73], [1.525, 1.762, 22.238], [4.161, 2.539, 22.739], [-3.416, 4.895, 22.33], [1.633, 4.392, 22.754]]}, "structure_relaxed_in_r2scan": {"lattice_angstrom": [[4.718, 2.724, 0.0], [-6.291, 5.448, 0.0], [-0.9, -1.449, 38.904]], "species": ["Zr", "Zr", "Zr", "Ir", "Ir", "Zr", "Zr", "Zr", "Zr", "Zr", "N", "N", "N", "N", "N", "Zr", "Ga", "Ga", "N", "N", "N", "N", "N", "Ga", "Ga", "Ga", "Al", "Al", "Al", "Al", "Al", "N", "N", "N", "N", "N", "Ga", "Ga", "Ga", "Ga", "Ga", "N", "N", "N", "N", "N", "Al", "Al", "Al", "Al", "Al", "N", "N", "N", "N", "N", "Ga", "Ga", "Ga", "Ga", "Ga", "N", "N", "N", "N", "N", "Al", "Al", "Al", "Al", "Al", "N", "N", "N", "N", "N", "Ga", "Ga", "Ga", "Ga", "Ga", "N", "N", "N", "N", "N", "Al", "Al", "Al", "Al", "N", "N", "N", "N", "N", "Zr", "Zr", "Zr", "Zr", "Zr", "Ir", "Ir", "Zr", "Zr", "Zr", "Zr", "Zr", "Zr", "Ir", "Ir", "Zr", "Zr", "Zr", "Zr", "Zr", "Zr", "Ir", "Ir", "Zr", "Zr", "Zr"], "cartesian_positions_angstrom": [[0.807, 3.556, -14.509], [-4.368, 4.189, -14.549], [3.451, 1.958, -13.555], [-1.598, 4.972, -14.361], [0.91, 0.812, -13.302], [-1.749, 2.523, -12.998], [-3.359, 5.362, -11.189], [-0.357, 5.421, -11.762], [1.451, 2.77, -10.986], [-0.143, -0.124, -10.615], [-3.119, 3.196, -11.471], [-0.413, 3.385, -11.601], [-1.607, 5.978, -10.015], [2.995, 3.652, -9.788], [1.55, 0.91, -9.925], [-1.668, 2.978, -9.874], [3.146, 3.583, -7.81], [-4.714, 6.372, -7.955], [-3.171, 5.503, -7.229], [-1.566, 2.751, -7.385], [0.029, -0.071, -7.344], [1.584, 2.693, -7.215], [-0.022, 5.438, -7.229], [-1.58, 6.23, -8.003], [0.16, 3.682, -8.041], [-3.304, 3.741, -7.976], [-3.148, 5.458, -5.357], [-1.569, 2.748, -5.442], [-0.0, 5.446, -5.358], [0.011, -0.023, -5.401], [1.564, 2.717, -5.345], [-4.73, 6.348, -4.798], [-3.137, 3.633, -4.815], [-1.573, 6.356, -4.796], [3.156, 3.642, -4.845], [-0.006, 3.63, -4.805], [-4.718, 6.356, -2.846], [-3.145, 3.632, -2.846], [-1.573, 6.356, -2.846], [3.145, 3.632, -2.846], [0.0, 3.632, -2.846], [-3.145, 5.448, -2.178], [-1.573, 2.724, -2.178], [0.0, 5.448, -2.178], [0.0, 0.0, -2.178], [1.573, 2.724, -2.178], [-3.145, 5.448, -0.286], [-1.573, 2.724, -0.286], [0.0, 5.448, -0.286], [0.0, 0.0, -0.286], [1.573, 2.724, -0.286], [-4.718, 6.356, 0.286], [-3.145, 3.632, 0.286], [-1.573, 6.356, 0.286], [3.145, 3.632, 0.286], [0.0, 3.632, 0.286], [-4.718, 6.356, 2.252], [-3.145, 3.632, 2.252], [-1.573, 6.356, 2.252], [3.145, 3.632, 2.252], [0.0, 3.632, 2.252], [-3.145, 5.448, 2.919], [-1.573, 2.724, 2.919], [0.0, 5.448, 2.919], [0.0, 0.0, 2.919], [1.573, 2.724, 2.919], [-3.144, 5.456, 4.813], [-1.578, 2.721, 4.809], [-0.005, 5.443, 4.811], [0.004, 0.003, 4.837], [1.577, 2.724, 4.811], [-4.701, 6.37, 5.38], [-3.149, 3.63, 5.39], [-1.566, 6.34, 5.37], [3.13, 3.645, 5.372], [-0.005, 3.625, 5.4], [-3.15, 3.63, 7.334], [-0.002, 3.621, 7.351], [3.188, 3.604, 7.346], [-1.567, 6.411, 7.345], [1.534, 0.898, 7.367], [0.001, 0.005, 7.923], [-3.134, 5.447, 7.99], [-0.001, 5.438, 8.024], [-1.586, 2.718, 8.046], [1.582, 2.745, 8.04], [-3.124, 5.501, 9.818], [-0.008, 5.426, 9.872], [-1.65, 2.687, 9.894], [1.61, 2.764, 9.886], [-3.191, 3.656, 10.58], [-0.024, 3.598, 10.594], [1.776, 1.043, 10.673], [-1.551, 6.135, 10.704], [2.91, 3.785, 10.88], [-4.779, 4.662, 12.055], [0.02, 1.761, 12.068], [-2.983, 7.283, 12.09], [-1.552, 4.505, 12.203], [1.586, 4.549, 12.648], [-3.139, 4.59, 14.322], [3.94, 3.26, 14.356], [1.772, 1.543, 14.769], [-0.968, 6.307, 14.759], [-0.919, 3.136, 15.049], [1.529, 4.517, 16.443], [4.155, 2.868, 17.025], [-3.344, 4.943, 16.964], [-0.722, 5.872, 17.409], [1.517, 1.944, 17.505], [-0.845, 3.196, 18.288], [0.949, 5.854, 19.592], [-5.442, 5.817, 19.791], [2.368, 3.263, 19.77], [-2.428, 6.032, 19.633], [-0.85, 3.007, 21.431], [-0.765, 5.771, 21.697], [1.574, 1.668, 22.06], [4.186, 2.381, 22.72], [-3.397, 4.769, 22.319], [1.686, 4.27, 22.735]]}}, {"contact_face": "(110)", "contact_strains_percent": [3.3, -4.8], "area_angstrom2": 42.8, "formula": "Al19Ga20Ir6N46Zr24", "electron_barrier_eV": 2.27, "hole_barrier_eV": 1.91, "interface_energy_J_per_m2": -0.87, "rough_electron_barrier_at_the_opposite_face_eV": 0.89, "depth_of_the_deepest_atom_whose_bonding_differs_from_the_bulks_angstrom": 5.2, "k_mesh": [6, 4, 1], "largest_force_eV_per_angstrom": 0.074, "relaxation_settled": true, "thickest_mixed_layer_angstrom": 1.8, "contact_atoms": 30, "contact_atoms_over_3.6_angstrom_from_the_semiconductors": 15, "structure_from_the_learned_potential": {"lattice_angstrom": [[4.718, 2.724, 0.0], [-6.291, 5.448, 0.0], [-4.28, 0.541, 36.145]], "species": ["Ir", "Ir", "Zr", "Zr", "Zr", "N", "N", "N", "N", "N", "Zr", "Zr", "Zr", "Zr", "N", "N", "N", "Ga", "Ga", "N", "Ga", "N", "Ga", "N", "Ga", "Al", "Al", "Al", "Al", "Al", "N", "N", "N", "N", "N", "Ga", "Ga", "Ga", "Ga", "Ga", "N", "N", "N", "N", "N", "Al", "Al", "Al", "Al", "Al", "N", "N", "N", "N", "N", "Ga", "Ga", "Ga", "Ga", "Ga", "N", "N", "N", "N", "N", "Al", "Al", "Al", "Al", "Al", "N", "N", "N", "N", "N", "Ga", "Ga", "Ga", "Ga", "Ga", "N", "N", "N", "N", "N", "Al", "Al", "Al", "Al", "N", "N", "N", "N", "N", "Zr", "Zr", "Zr", "Zr", "Zr", "Ir", "Ir", "Zr", "Zr", "Zr", "Zr", "Zr", "Zr", "Ir", "Ir", "Zr", "Zr", "Zr", "Zr", "Zr", "Zr"], "cartesian_positions_angstrom": [[-5.973, 5.355, -14.423], [-1.915, 3.86, -14.409], [-0.012, 5.76, -13.316], [2.751, 4.056, -13.209], [-3.342, 6.024, -13.11], [2.665, 2.303, -11.933], [-1.591, 5.779, -11.752], [-4.157, 4.633, -11.772], [-0.557, 2.007, -11.637], [1.215, 4.752, -11.779], [-6.254, 5.367, -11.517], [-2.071, 3.722, -11.24], [1.01, 2.966, -10.751], [-0.114, 5.935, -10.187], [-0.61, 3.983, -9.73], [-5.834, 5.02, -9.333], [1.622, 2.643, -8.238], [-4.792, 6.141, -8.063], [-0.042, 3.668, -7.942], [0.03, 5.519, -7.34], [-1.586, 6.618, -7.687], [-3.11, 5.454, -7.366], [3.292, 3.452, -7.679], [-1.519, 2.62, -7.273], [-2.928, 3.612, -8.263], [-3.138, 5.42, -5.453], [-1.589, 2.741, -5.402], [0.032, 5.479, -5.444], [-0.007, -0.026, -5.384], [1.559, 2.713, -5.125], [-4.725, 6.345, -4.88], [-3.137, 3.638, -4.832], [-1.575, 6.337, -4.857], [3.135, 3.629, -4.853], [0.003, 3.641, -4.875], [-4.718, 6.356, -2.846], [-3.145, 3.632, -2.846], [-1.573, 6.356, -2.846], [3.145, 3.632, -2.846], [0.0, 3.632, -2.846], [-3.145, 5.448, -2.178], [-1.573, 2.724, -2.178], [0.0, 5.448, -2.178], [0.0, 0.0, -2.178], [1.573, 2.724, -2.178], [-3.145, 5.448, -0.286], [-1.573, 2.724, -0.286], [0.0, 5.448, -0.286], [0.0, 0.0, -0.286], [1.573, 2.724, -0.286], [-4.718, 6.356, 0.286], [-3.145, 3.632, 0.286], [-1.573, 6.356, 0.286], [3.145, 3.632, 0.286], [0.0, 3.632, 0.286], [-4.718, 6.356, 2.252], [-3.145, 3.632, 2.252], [-1.573, 6.356, 2.252], [3.145, 3.632, 2.252], [0.0, 3.632, 2.252], [-3.145, 5.448, 2.919], [-1.573, 2.724, 2.919], [0.0, 5.448, 2.919], [0.0, 0.0, 2.919], [1.573, 2.724, 2.919], [-3.143, 5.453, 4.81], [-1.579, 2.722, 4.809], [-0.006, 5.446, 4.808], [0.006, 0.003, 4.831], [1.58, 2.721, 4.811], [-4.698, 6.363, 5.389], [-3.155, 3.632, 5.404], [-1.57, 6.339, 5.378], [3.134, 3.644, 5.373], [-0.002, 3.629, 5.394], [-0.002, 3.631, 7.331], [3.199, 3.608, 7.335], [-3.158, 3.639, 7.348], [-1.58, 6.411, 7.342], [-4.752, 6.327, 7.368], [-6.29, 5.447, 7.942], [1.582, 2.737, 8.01], [-1.584, 2.729, 8.028], [-0.017, 5.441, 8.05], [-3.125, 5.449, 8.056], [1.658, 2.727, 9.822], [-1.6, 2.743, 9.86], [-0.089, 5.395, 9.883], [-3.074, 5.457, 9.892], [0.004, 3.577, 10.583], [-3.216, 3.614, 10.578], [-4.47, 6.477, 10.712], [2.978, 3.791, 10.749], [-1.557, 6.047, 10.926], [0.056, 1.727, 12.052], [-4.741, 4.555, 12.074], [3.208, 1.909, 12.138], [1.555, 4.572, 12.224], [-1.477, 4.599, 12.772], [-3.789, 5.83, 14.295], [-1.505, 1.851, 14.328], [1.108, 2.769, 14.773], [-1.68, 7.642, 14.784], [0.886, 5.921, 15.011], [-1.471, 4.516, 16.329], [-4.092, 6.248, 16.997], [-1.29, 1.378, 17.007], [0.784, 3.183, 17.45], [-1.494, 7.127, 17.447], [0.872, 5.872, 18.157], [2.431, 3.007, 19.752], [0.716, 0.493, 19.707], [-2.393, 5.681, 19.705], [-0.916, 3.181, 19.673], [0.782, 5.8, 21.123]]}, "structure_relaxed_in_r2scan": {"lattice_angstrom": [[4.718, 2.724, 0.0], [-6.291, 5.448, 0.0], [-4.165, 0.533, 36.282]], "species": ["Ir", "Ir", "Zr", "Zr", "Zr", "N", "N", "N", "N", "N", "Zr", "Zr", "Zr", "Zr", "N", "N", "N", "Ga", "Ga", "N", "Ga", "N", "Ga", "N", "Ga", "Al", "Al", "Al", "Al", "Al", "N", "N", "N", "N", "N", "Ga", "Ga", "Ga", "Ga", "Ga", "N", "N", "N", "N", "N", "Al", "Al", "Al", "Al", "Al", "N", "N", "N", "N", "N", "Ga", "Ga", "Ga", "Ga", "Ga", "N", "N", "N", "N", "N", "Al", "Al", "Al", "Al", "Al", "N", "N", "N", "N", "N", "Ga", "Ga", "Ga", "Ga", "Ga", "N", "N", "N", "N", "N", "Al", "Al", "Al", "Al", "N", "N", "N", "N", "N", "Zr", "Zr", "Zr", "Zr", "Zr", "Ir", "Ir", "Zr", "Zr", "Zr", "Zr", "Zr", "Zr", "Ir", "Ir", "Zr", "Zr", "Zr", "Zr", "Zr", "Zr"], "cartesian_positions_angstrom": [[-6.093, 5.297, -14.611], [-2.05, 3.872, -14.609], [-0.176, 5.749, -13.485], [2.629, 4.093, -13.346], [-3.533, 6.002, -13.241], [2.511, 2.312, -12.15], [-1.76, 5.764, -11.918], [-4.328, 4.633, -11.902], [-0.682, 1.981, -11.8], [1.111, 4.792, -11.925], [-6.446, 5.336, -11.594], [-2.186, 3.724, -11.394], [0.889, 2.952, -10.913], [-0.236, 5.92, -10.36], [-0.8, 4.004, -9.89], [-5.905, 4.899, -9.442], [1.385, 2.523, -8.827], [-4.856, 6.113, -8.316], [-0.222, 3.582, -8.121], [-0.09, 5.439, -7.366], [-1.676, 6.674, -7.729], [-3.22, 5.474, -7.431], [2.604, 3.357, -7.487], [-1.637, 2.575, -7.305], [-3.114, 3.573, -8.223], [-3.18, 5.434, -5.482], [-1.581, 2.725, -5.406], [0.005, 5.435, -5.462], [-0.024, -0.017, -5.359], [1.614, 2.732, -5.287], [-4.729, 6.34, -4.836], [-3.158, 3.638, -4.846], [-1.589, 6.326, -4.843], [3.182, 3.661, -4.738], [0.003, 3.63, -4.833], [-4.718, 6.356, -2.846], [-3.145, 3.632, -2.846], [-1.573, 6.356, -2.846], [3.145, 3.632, -2.846], [0.0, 3.632, -2.846], [-3.145, 5.448, -2.178], [-1.573, 2.724, -2.178], [0.0, 5.448, -2.178], [0.0, 0.0, -2.178], [1.573, 2.724, -2.178], [-3.145, 5.448, -0.286], [-1.573, 2.724, -0.286], [0.0, 5.448, -0.286], [0.0, 0.0, -0.286], [1.573, 2.724, -0.286], [-4.718, 6.356, 0.286], [-3.145, 3.632, 0.286], [-1.573, 6.356, 0.286], [3.145, 3.632, 0.286], [0.0, 3.632, 0.286], [-4.718, 6.356, 2.252], [-3.145, 3.632, 2.252], [-1.573, 6.356, 2.252], [3.145, 3.632, 2.252], [0.0, 3.632, 2.252], [-3.145, 5.448, 2.919], [-1.573, 2.724, 2.919], [0.0, 5.448, 2.919], [0.0, 0.0, 2.919], [1.573, 2.724, 2.919], [-3.146, 5.454, 4.813], [-1.581, 2.722, 4.813], [-0.005, 5.445, 4.811], [0.005, 0.001, 4.84], [1.58, 2.722, 4.814], [-4.699, 6.366, 5.382], [-3.154, 3.633, 5.397], [-1.57, 6.336, 5.37], [3.135, 3.645, 5.368], [-0.004, 3.628, 5.388], [-0.004, 3.628, 7.334], [3.195, 3.61, 7.345], [-3.161, 3.636, 7.351], [-1.579, 6.405, 7.346], [-4.745, 6.33, 7.374], [-6.287, 5.446, 7.921], [1.579, 2.737, 8.0], [-1.584, 2.729, 8.017], [-0.018, 5.437, 8.037], [-3.125, 5.446, 8.042], [1.645, 2.732, 9.831], [-1.61, 2.742, 9.866], [-0.081, 5.39, 9.89], [-3.089, 5.443, 9.892], [-0.007, 3.576, 10.579], [-3.218, 3.611, 10.56], [-4.479, 6.472, 10.685], [2.988, 3.785, 10.718], [-1.564, 6.047, 10.897], [0.08, 1.732, 12.04], [-4.75, 4.572, 12.07], [3.232, 1.938, 12.095], [1.55, 4.583, 12.217], [-1.486, 4.617, 12.74], [-3.8, 5.812, 14.262], [-1.512, 1.85, 14.285], [1.13, 2.761, 14.741], [-1.673, 7.632, 14.744], [0.896, 5.909, 15.072], [-1.467, 4.492, 16.332], [-4.06, 6.202, 16.975], [-1.305, 1.396, 16.989], [0.807, 3.192, 17.408], [-1.481, 7.122, 17.415], [0.896, 5.882, 18.188], [2.487, 2.976, 19.722], [0.722, 0.563, 19.671], [-2.405, 5.685, 19.649], [-0.885, 3.204, 19.591], [0.782, 5.766, 21.259]]}}, {"contact_face": "(101)", "contact_strains_percent": [3.2, 1.2], "area_angstrom2": 68.5, "formula": "Al32Ga33Ir13N73Zr40", "electron_barrier_eV": 1.9, "hole_barrier_eV": 2.29, "interface_energy_J_per_m2": -0.44, "rough_electron_barrier_at_the_opposite_face_eV": 0.66, "depth_of_the_deepest_atom_whose_bonding_differs_from_the_bulks_angstrom": 5.6, "k_mesh": [4, 4, 1], "largest_force_eV_per_angstrom": 0.148, "relaxation_settled": true, "thickest_mixed_layer_angstrom": 2.9, "contact_atoms": 53, "contact_atoms_over_3.6_angstrom_from_the_semiconductors": 28, "structure_from_the_learned_potential": {"lattice_angstrom": [[6.291, 5.448, 0.0], [-6.291, 5.448, 0.0], [1.288, 1.876, 38.605]], "species": ["Zr", "Ir", "Ir", "Zr", "Zr", "Zr", "Ir", "N", "N", "Zr", "N", "Zr", "Zr", "N", "Zr", "Zr", "Ga", "N", "N", "N", "N", "Zr", "Ga", "Ga", "N", "Ga", "N", "N", "N", "Ga", "N", "N", "N", "N", "Ga", "Ga", "Ga", "Ga", "Al", "Al", "Al", "Al", "Al", "Al", "Al", "Al", "N", "N", "N", "N", "N", "N", "N", "N", "Ga", "Ga", "Ga", "Ga", "Ga", "Ga", "Ga", "Ga", "N", "N", "N", "N", "N", "N", "N", "N", "Al", "Al", "Al", "Al", "Al", "Al", "Al", "Al", "N", "N", "N", "N", "N", "N", "N", "N", "Ga", "Ga", "Ga", "Ga", "Ga", "Ga", "Ga", "Ga", "N", "N", "N", "N", "N", "N", "N", "N", "Al", "Al", "Al", "Al", "Al", "Al", "Al", "Al", "N", "N", "N", "N", "N", "N", "N", "N", "Ga", "Ga", "Ga", "Ga", "Ga", "Ga", "Ga", "Ga", "N", "N", "N", "N", "N", "N", "N", "N", "Al", "Al", "Al", "Al", "Al", "Al", "Al", "Al", "N", "N", "N", "N", "N", "N", "N", "N", "Zr", "Zr", "Ir", "Zr", "Zr", "Ir", "N", "Zr", "Zr", "Ir", "Zr", "Ir", "Zr", "Zr", "Zr", "Ir", "Zr", "Zr", "Zr", "Zr", "Zr", "Zr", "Ir", "Zr", "Zr", "Zr", "Ir", "Ir", "Zr", "Zr", "Zr", "Ir", "Zr", "Zr", "Zr", "Zr", "Zr", "Zr", "Ir", "Zr", "Zr"], "cartesian_positions_angstrom": [[-0.867, 9.338, -13.871], [-3.452, 3.728, -13.913], [2.627, 3.211, -13.772], [-0.154, 3.795, -13.766], [-1.956, 6.389, -13.217], [1.316, 7.02, -13.14], [-0.259, 0.86, -12.694], [-1.89, 4.294, -12.507], [-0.5, 7.778, -12.454], [3.626, 5.148, -11.598], [1.938, 6.288, -11.321], [-3.857, 4.794, -11.359], [1.796, 2.498, -11.01], [-2.843, 6.557, -11.243], [-1.393, 2.815, -10.967], [-1.318, 7.868, -10.538], [6.222, 5.465, -10.291], [3.336, 3.636, -10.037], [4.343, 6.392, -9.822], [0.196, 3.386, -9.935], [-3.178, 3.493, -9.851], [2.348, 7.083, -9.569], [3.166, 3.612, -8.039], [0.056, 3.598, -8.037], [-1.558, 8.214, -7.291], [-3.045, 3.75, -7.884], [3.135, 5.427, -7.295], [1.613, 8.187, -7.32], [-0.102, 5.347, -7.207], [-0.016, 9.085, -8.104], [1.612, 2.702, -7.344], [-1.536, 2.736, -7.28], [-6.273, 5.434, -7.278], [-3.126, 5.533, -7.346], [-4.737, 6.336, -8.131], [-1.477, 6.396, -8.145], [4.745, 6.358, -7.871], [1.474, 6.294, -7.073], [-3.151, 5.498, -5.427], [-1.56, 8.174, -5.408], [-1.56, 2.719, -5.382], [-0.124, 5.366, -5.302], [1.583, 8.281, -5.356], [0.022, 0.006, -5.389], [1.588, 2.704, -5.427], [3.225, 5.388, -5.337], [-4.716, 6.359, -4.828], [3.15, 3.612, -4.82], [-3.124, 3.664, -4.84], [-1.594, 6.372, -4.805], [0.0, 9.092, -4.816], [4.728, 6.353, -4.823], [0.01, 3.589, -4.8], [1.561, 6.355, -4.962], [-4.718, 6.356, -2.846], [3.145, 3.632, -2.846], [-3.145, 3.632, -2.846], [-1.573, 6.356, -2.846], [0.0, 9.08, -2.846], [4.718, 6.356, -2.846], [0.0, 3.632, -2.846], [1.573, 6.356, -2.846], [-3.145, 5.448, -2.178], [-1.573, 8.172, -2.178], [-1.573, 2.724, -2.178], [0.0, 5.448, -2.178], [1.573, 8.172, -2.178], [0.0, 0.0, -2.178], [1.573, 2.724, -2.178], [3.145, 5.448, -2.178], [-3.145, 5.448, -0.286], [-1.573, 8.172, -0.286], [-1.573, 2.724, -0.286], [0.0, 5.448, -0.286], [1.573, 8.172, -0.286], [0.0, 0.0, -0.286], [1.573, 2.724, -0.286], [3.145, 5.448, -0.286], [-4.718, 6.356, 0.286], [3.145, 3.632, 0.286], [-3.145, 3.632, 0.286], [-1.573, 6.356, 0.286], [0.0, 9.08, 0.286], [4.718, 6.356, 0.286], [0.0, 3.632, 0.286], [1.573, 6.356, 0.286], [-4.718, 6.356, 2.252], [3.145, 3.632, 2.252], [-3.145, 3.632, 2.252], [-1.573, 6.356, 2.252], [0.0, 9.08, 2.252], [4.718, 6.356, 2.252], [0.0, 3.632, 2.252], [1.573, 6.356, 2.252], [-3.145, 5.448, 2.919], [-1.573, 8.172, 2.919], [-1.573, 2.724, 2.919], [0.0, 5.448, 2.919], [1.573, 8.172, 2.919], [0.0, 0.0, 2.919], [1.573, 2.724, 2.919], [3.145, 5.448, 2.919], [-3.145, 5.451, 4.809], [-1.568, 8.175, 4.808], [-1.572, 2.723, 4.803], [0.001, 5.456, 4.807], [1.568, 8.174, 4.805], [0.001, -0.01, 4.811], [1.575, 2.726, 4.801], [3.148, 5.446, 4.808], [-4.724, 6.36, 5.383], [3.148, 3.627, 5.401], [-3.151, 3.627, 5.385], [-1.574, 6.365, 5.391], [-0.0, 9.069, 5.431], [4.722, 6.353, 5.384], [0.002, 3.636, 5.378], [1.578, 6.362, 5.39], [-4.738, 6.366, 7.326], [0.005, 3.655, 7.318], [-3.161, 3.617, 7.329], [4.734, 6.347, 7.326], [1.588, 6.376, 7.336], [-1.58, 6.384, 7.339], [3.152, 3.616, 7.353], [-0.002, 9.051, 7.412], [-3.16, 5.444, 7.951], [3.154, 5.441, 7.994], [-1.563, 2.73, 7.982], [0.005, 5.476, 7.977], [0.005, 10.89, 8.023], [1.557, 2.736, 8.034], [1.597, 8.159, 8.108], [-1.6, 8.167, 8.124], [-3.163, 5.459, 9.786], [3.178, 5.452, 9.84], [-1.536, 2.721, 9.833], [-0.006, 5.529, 9.828], [-6.272, 5.43, 9.897], [1.517, 2.749, 9.907], [1.629, 8.136, 10.036], [-1.626, 8.133, 10.064], [4.727, 6.373, 10.435], [0.012, 9.042, 10.481], [-4.696, 6.369, 10.459], [-0.04, 3.744, 10.515], [-1.614, 6.257, 10.508], [-3.047, 3.676, 10.555], [1.609, 6.272, 10.564], [3.036, 3.68, 10.649], [-1.707, 4.556, 12.108], [1.699, 4.733, 12.222], [0.047, 9.609, 12.474], [4.807, 6.285, 12.592], [-4.344, 6.374, 12.589], [0.112, 2.783, 13.479], [-2.223, 6.282, 13.422], [-1.851, 8.563, 13.895], [1.592, 8.236, 14.086], [2.963, 5.67, 14.474], [-0.439, 5.777, 14.643], [-3.237, 4.893, 14.841], [-5.893, 5.607, 15.063], [-1.837, 2.569, 15.435], [1.44, 3.526, 15.595], [-0.34, 7.979, 16.15], [-2.998, 6.917, 16.695], [4.387, 4.746, 16.853], [1.741, 6.415, 17.208], [-4.504, 4.067, 17.301], [-0.966, 4.747, 17.569], [0.156, 1.436, 17.964], [-2.498, 2.478, 18.267], [2.069, 3.547, 18.838], [-1.007, 8.0, 19.011], [-3.2, 5.737, 19.6], [0.384, 5.696, 19.718], [0.399, 10.224, 19.797], [4.028, 5.709, 19.861], [1.819, 7.94, 20.427], [-1.269, 3.501, 20.566], [-2.984, 8.0, 21.199], [0.672, 1.483, 21.499], [1.746, 4.742, 21.862], [-0.963, 6.375, 22.184], [-0.893, 9.563, 22.229], [-3.687, 4.73, 22.516], [3.738, 6.88, 22.919], [1.114, 7.891, 23.19], [-0.604, 3.472, 23.84], [2.78, 2.511, 23.927]]}, "structure_relaxed_in_r2scan": {"lattice_angstrom": [[6.291, 5.448, 0.0], [-6.291, 5.448, 0.0], [1.124, 1.651, 38.466]], "species": ["Zr", "Ir", "Ir", "Zr", "Zr", "Zr", "Ir", "N", "N", "Zr", "N", "Zr", "Zr", "N", "Zr", "Zr", "Ga", "N", "N", "N", "N", "Zr", "Ga", "Ga", "N", "Ga", "N", "N", "N", "Ga", "N", "N", "N", "N", "Ga", "Ga", "Ga", "Ga", "Al", "Al", "Al", "Al", "Al", "Al", "Al", "Al", "N", "N", "N", "N", "N", "N", "N", "N", "Ga", "Ga", "Ga", "Ga", "Ga", "Ga", "Ga", "Ga", "N", "N", "N", "N", "N", "N", "N", "N", "Al", "Al", "Al", "Al", "Al", "Al", "Al", "Al", "N", "N", "N", "N", "N", "N", "N", "N", "Ga", "Ga", "Ga", "Ga", "Ga", "Ga", "Ga", "Ga", "N", "N", "N", "N", "N", "N", "N", "N", "Al", "Al", "Al", "Al", "Al", "Al", "Al", "Al", "N", "N", "N", "N", "N", "N", "N", "N", "Ga", "Ga", "Ga", "Ga", "Ga", "Ga", "Ga", "Ga", "N", "N", "N", "N", "N", "N", "N", "N", "Al", "Al", "Al", "Al", "Al", "Al", "Al", "Al", "N", "N", "N", "N", "N", "N", "N", "N", "Zr", "Zr", "Ir", "Zr", "Zr", "Ir", "N", "Zr", "Zr", "Ir", "Zr", "Ir", "Zr", "Zr", "Zr", "Ir", "Zr", "Zr", "Zr", "Zr", "Zr", "Zr", "Ir", "Zr", "Zr", "Zr", "Ir", "Ir", "Zr", "Zr", "Zr", "Ir", "Zr", "Zr", "Zr", "Zr", "Zr", "Zr", "Ir", "Zr", "Zr"], "cartesian_positions_angstrom": [[-0.898, 9.69, -13.71], [-3.493, 3.917, -13.832], [2.394, 3.209, -13.668], [-0.266, 4.096, -13.65], [-2.092, 6.637, -13.177], [1.207, 7.262, -13.092], [-0.098, 1.495, -12.98], [-1.968, 4.464, -12.411], [-0.606, 7.966, -12.458], [3.242, 5.125, -11.634], [1.704, 6.441, -11.283], [-3.849, 4.918, -11.229], [1.681, 2.52, -10.936], [-2.888, 6.694, -11.193], [-1.462, 2.904, -10.946], [-1.378, 8.068, -10.519], [5.936, 5.527, -10.906], [3.195, 3.741, -9.991], [4.246, 6.439, -9.942], [0.108, 3.416, -9.868], [-3.219, 3.573, -9.791], [2.283, 7.179, -9.55], [3.139, 3.632, -8.023], [0.033, 3.603, -7.995], [-1.582, 8.249, -7.255], [-3.042, 3.768, -7.846], [3.142, 5.457, -7.294], [1.626, 8.176, -7.287], [-0.113, 5.367, -7.184], [-0.002, 9.048, -8.168], [1.597, 2.723, -7.305], [-1.551, 2.704, -7.272], [-6.281, 5.435, -7.361], [-3.117, 5.548, -7.311], [-4.716, 6.353, -8.206], [-1.488, 6.455, -8.155], [4.748, 6.35, -8.009], [1.471, 6.289, -7.089], [-3.153, 5.509, -5.427], [-1.566, 8.187, -5.41], [-1.566, 2.704, -5.393], [-0.128, 5.374, -5.302], [1.581, 8.275, -5.359], [0.02, 0.005, -5.459], [1.581, 2.708, -5.427], [3.228, 5.395, -5.357], [-4.727, 6.359, -4.814], [3.143, 3.621, -4.794], [-3.123, 3.665, -4.819], [-1.596, 6.382, -4.778], [0.004, 9.1, -4.805], [4.736, 6.346, -4.811], [-0.002, 3.592, -4.783], [1.562, 6.352, -4.913], [-4.718, 6.356, -2.846], [3.145, 3.632, -2.846], [-3.145, 3.632, -2.846], [-1.573, 6.356, -2.846], [0.0, 9.08, -2.846], [4.718, 6.356, -2.846], [0.0, 3.632, -2.846], [1.573, 6.356, -2.846], [-3.145, 5.448, -2.178], [-1.573, 8.172, -2.178], [-1.573, 2.724, -2.178], [0.0, 5.448, -2.178], [1.573, 8.172, -2.178], [0.0, 0.0, -2.178], [1.573, 2.724, -2.178], [3.145, 5.448, -2.178], [-3.145, 5.448, -0.286], [-1.573, 8.172, -0.286], [-1.573, 2.724, -0.286], [0.0, 5.448, -0.286], [1.573, 8.172, -0.286], [0.0, 0.0, -0.286], [1.573, 2.724, -0.286], [3.145, 5.448, -0.286], [-4.718, 6.356, 0.286], [3.145, 3.632, 0.286], [-3.145, 3.632, 0.286], [-1.573, 6.356, 0.286], [0.0, 9.08, 0.286], [4.718, 6.356, 0.286], [0.0, 3.632, 0.286], [1.573, 6.356, 0.286], [-4.718, 6.356, 2.252], [3.145, 3.632, 2.252], [-3.145, 3.632, 2.252], [-1.573, 6.356, 2.252], [0.0, 9.08, 2.252], [4.718, 6.356, 2.252], [0.0, 3.632, 2.252], [1.573, 6.356, 2.252], [-3.145, 5.448, 2.919], [-1.573, 8.172, 2.919], [-1.573, 2.724, 2.919], [0.0, 5.448, 2.919], [1.573, 8.172, 2.919], [0.0, 0.0, 2.919], [1.573, 2.724, 2.919], [3.145, 5.448, 2.919], [-3.146, 5.449, 4.82], [-1.57, 8.174, 4.82], [-1.572, 2.724, 4.814], [0.001, 5.455, 4.818], [1.569, 8.174, 4.817], [0.0, -0.01, 4.822], [1.572, 2.727, 4.811], [3.147, 5.446, 4.82], [-4.724, 6.362, 5.372], [3.145, 3.626, 5.388], [-3.148, 3.627, 5.378], [-1.574, 6.362, 5.38], [0.001, 9.072, 5.417], [4.723, 6.355, 5.375], [0.002, 3.636, 5.375], [1.577, 6.361, 5.379], [-4.735, 6.369, 7.33], [0.007, 3.649, 7.336], [-3.157, 3.615, 7.343], [4.735, 6.353, 7.336], [1.585, 6.375, 7.344], [-1.579, 6.38, 7.35], [3.149, 3.614, 7.361], [-0.001, 9.051, 7.419], [-3.162, 5.445, 7.935], [3.156, 5.443, 7.961], [-1.56, 2.73, 7.979], [0.005, 5.47, 7.963], [0.009, 10.893, 8.0], [1.558, 2.73, 8.025], [1.596, 8.159, 8.079], [-1.597, 8.166, 8.085], [-3.165, 5.457, 9.794], [3.172, 5.445, 9.83], [-1.538, 2.731, 9.864], [-0.01, 5.524, 9.843], [-6.269, 5.441, 9.894], [1.536, 2.75, 9.936], [1.639, 8.13, 10.04], [-1.641, 8.131, 10.057], [4.723, 6.37, 10.412], [0.008, 9.043, 10.423], [-4.693, 6.367, 10.474], [-0.026, 3.733, 10.516], [-1.617, 6.265, 10.468], [-3.056, 3.679, 10.527], [1.608, 6.274, 10.522], [3.057, 3.693, 10.581], [-1.741, 4.595, 12.15], [1.658, 4.769, 12.233], [-0.003, 9.539, 12.407], [4.793, 6.207, 12.556], [-4.424, 6.276, 12.633], [0.054, 2.721, 13.392], [-2.311, 6.306, 13.445], [-1.89, 8.53, 13.881], [1.536, 8.241, 14.062], [2.987, 5.61, 14.49], [-0.436, 5.754, 14.593], [-3.161, 4.743, 14.806], [-5.999, 5.606, 15.085], [-1.84, 2.439, 15.406], [1.397, 3.508, 15.494], [-0.33, 7.949, 16.126], [-3.11, 6.883, 16.566], [4.311, 4.694, 16.863], [1.723, 6.346, 17.175], [-4.54, 4.043, 17.218], [-1.072, 4.776, 17.444], [0.106, 1.338, 17.899], [-2.532, 2.438, 18.24], [1.982, 3.517, 18.817], [-1.088, 7.933, 18.885], [-3.251, 5.667, 19.502], [0.35, 5.674, 19.63], [0.285, 10.167, 19.736], [3.905, 5.619, 19.82], [1.78, 7.901, 20.359], [-1.283, 3.481, 20.429], [-3.095, 7.919, 21.05], [0.518, 1.38, 21.5], [1.625, 4.656, 21.882], [-1.024, 6.305, 22.022], [-1.006, 9.502, 22.149], [-3.81, 4.672, 22.415], [3.609, 6.734, 23.032], [0.974, 7.897, 23.096], [-0.854, 3.495, 23.614], [2.724, 2.223, 23.67]]}}], "notes_on_the_results": {"notes": ["in cell 3 one or more of the contact's atoms have at least four N neighbours, as in their nitride, which the mixed layer's thickness can miss; the barrier is that of this reacted interface", "in cells 1, 2 and 3 the two interfaces together hold much more N than the semiconductor's formula gives, as the search could add and remove atoms; a real contact with less N to draw on could have another barrier", "in all of its cells the two crystals have mixed, so the interface isn't abrupt: the barrier there is that of the mixed layer found, and not of the contact's own crystal and face, and the interface energy includes the heat of that reaction, as far as this thin cell and short search let it go", "the search could add or remove atoms at the chemical potentials given, as if from a reservoir, and the interface energy includes what that gained; had the two crystals been their only source, with pure elements left over or the alloy's proportions shifted, the same cells would give 0.25 J/m², or less if those elements reacted in turn"]}, "run_times": ["structure search with the learned potential PET-MAD, 4 runs (115 to 191 atoms): 563 to 824 s each on 16 vCPUs (AMD EPYC).", "r²SCAN relaxation in our DFT code, 3 runs (115 to 191 atoms): 299 to 699 s each on 16 vCPUs (AMD EPYC).", "r²SCAN single point in our DFT code (121 atoms): 496 s on 16 vCPUs (AMD EPYC).", "r²SCAN single point in our DFT code, 2 runs (115 to 191 atoms): 144 to 269 s each on 16 vCPUs (AMD EPYC)."]}